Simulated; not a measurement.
{"formula": "PdAu5Zn6", "space_group": "Cmmm", "property": "plasma frequency and Fermi velocity", "method": {"name": "r²SCAN", "program": "The DFT code and BoltzTraP2 26.3.1", "known_error": "In our tests on 28 metals, its plasma frequencies missed the measured ones by 13% in the median and were mostly too high, most of all in the magnets Fe and FeSn, at 1.7 and 2.6 times the measured."}, "notes": ["BoltzTraP2 interpolated the bands from 3381 irreducible k-points. The sums over the Fermi surface are at 300 K, without spin–orbit coupling. The plasma frequency is Drude's, unscreened. All electrons are taken to have one mean free path λ, which isn't calculated. Correlations that make electrons heavier are left out."], "values": {"plasma_frequency_eV": 8.49, "rms_fermi_velocity_1e5_m_per_s": 12.9, "resistivity_times_mean_free_path_1e-16_ohm_m2": 9.1, "lowest_plasma_frequency_eV": 8.23, "highest_plasma_frequency_eV": 8.69, "resistivity_times_mean_free_path_along_best_axis_1e-16_ohm_m2": 8.68, "resistivity_times_mean_free_path_along_worst_axis_1e-16_ohm_m2": 9.68}, "structure": {"cell": {"a": 4.442, "b": 13.359, "c": 6.201}, "sites": [["Pd", "2a", 0, 0, 0], ["Au", "2d", 0, 0, 0.5], ["Au", "4i", 0, 0.3362, 0], ["Au", "4j", 0, 0.3294, 0.5], ["Zn", "4l", 0, 0.5, 0.2479], ["Zn", "8n", 0, 0.163, 0.244]], "relaxed_in": "r²SCAN", "starting_structure": "a calculated one from the Alexandria database"}, "ground_state": {"method": "r²SCAN", "program": "dft", "energy_above_hull_meV_per_atom": 7, "magnetic_order": "none"}, "notes_on_the_results": {"notes": ["The plasma frequency is 8.69 eV along a, 8.53 along c and 8.23 along b, with a root mean square of 8.49. On their own k-mesh, these sums have 0.25 states per eV and atom at the Fermi level.", "The resistivity times λ is 8.68 × 10⁻¹⁶ Ω m² along a, 8.99 along c and 9.68 along b, with a harmonic mean of 9.10."]}, "run_times": {"this_property": ["r²SCAN single point with band energies, 13 runs (12 atoms, 270 k-points): from 6 s (bands at 83 k-points) to 54 s (bands at 846 k-points) on 16 vCPUs, summing to 4.0 min.", "BoltzTraP2, band interpolation and Boltzmann transport, 4 runs (12 atoms, 8 bands): from 14 s (478 irreducible k-points) to 20 s (1,283 irreducible k-points) on 4 vCPUs (Intel Xeon), summing to 69 s.", "BoltzTraP2, band interpolation and Boltzmann transport (12 atoms, 8 bands, 3,381 irreducible k-points): 54 s on 32 vCPUs (AMD EPYC).", "Together these used 97 vCPU-minutes."]}}